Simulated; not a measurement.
{"formula": "Ca4HoO(BO3)3", "space_group": "Cm", "property": "infrared spectrum", "method": {"name": "r²SCAN, from the harmonic vibrations at Γ and the Born charges", "program": "our DFT code", "known_error": "In our tests of r²SCAN on 200 measured infrared and Raman lines of 41 crystals, half of the frequencies were within 1.6% and nine in ten within 7%, soft ones worst, but no intensity was compared with a measurement; none of those tests used our PAW files with 4f in the core."}, "notes": ["By symmetry, the optical modes are 27A′ + 24A″, seen in both Raman and infrared spectra.", "Only a few kinds of bond are examined in naming a mode's motion, so it may also stretch others.", "The lines are at their harmonic, transverse frequencies. Stability away from Γ wasn't calculated. Intensities are areas, averaged over directions and for a mole of the formula as it's written. A relative one has the largest as 100. Brackets give the direction of the field that is absorbed. Only the main shares of the kinetic energy are given.", "The remaining notes are on the crystal's structure and ground state.", "Ho is calculated as trivalent, with its 4f electrons held in the core, so their moment and levels are left out. Its PAW file is pslibrary's, regenerated with an added f projector that was set by agreement with VASP.", "The gap in r²SCAN is usually too narrow, but the 4f levels that are left out, above all Pr's and Tb's, can really lie inside a wide gap, and make the real one narrower still."], "structure": {"cell": {"a": 8.05, "b": 15.956, "c": 3.514, "beta": 101.18}, "sites": [["Ca", "4b", 0, 0.1119, 0], ["Ca", "4b", 0.1198, 0.317, 0.324], ["Ho", "2a", 0.3619, 0, 0.6757], ["B", "2a", 0.7306, 0, 0.3717], ["B", "4b", 0.3078, 0.1936, 0.7534], ["O", "2a", 0.1912, 0, 0.0971], ["O", "2a", 0.556, 0, 0.2751], ["O", "4b", 0.1487, 0.1731, 0.5569], ["O", "4b", 0.3172, 0.4253, 0.42], ["O", "4b", 0.331, 0.2679, 0.9529], ["O", "4b", 0.4432, 0.14, 0.7471]], "relaxed_in": "r²SCAN", "starting_structure": "a calculated one from the Open Quantum Materials Database"}, "values": {"infrared_active_lines": 51, "strongest_line_cm-1": 1259, "its_intensity_km_per_mol": 3155, "total_intensity_km_per_mol": 13260, "highest_polar_longitudinal_frequency_cm-1": 1367, "lines": [{"frequency_cm-1": 61, "symmetry": "A″ (∥ b)", "relative_intensity": 0, "raman_active": true, "kinetic_energy": "O 46%, Ca 31%, Ho 22%"}, {"frequency_cm-1": 93, "symmetry": "A′ (⊥ b)", "relative_intensity": 1, "raman_active": true, "kinetic_energy": "Ho 52%, O 27%, Ca 18%"}, {"frequency_cm-1": 105, "symmetry": "A″ (∥ b)", "relative_intensity": 0, "raman_active": true, "kinetic_energy": "Ca 59%, O 38%"}, {"frequency_cm-1": 112, "symmetry": "A′ (⊥ b)", "relative_intensity": 1, "raman_active": true, "kinetic_energy": "Ca 58%, O 32%"}, {"frequency_cm-1": 128, "symmetry": "A′ (⊥ b)", "relative_intensity": 0, "raman_active": true, "kinetic_energy": "O 41%, Ca 27%, Ho 23%"}, {"frequency_cm-1": 137, "symmetry": "A″ (∥ b)", "relative_intensity": 5, "raman_active": true, "kinetic_energy": "Ca 56%, O 35%"}, {"frequency_cm-1": 145, "symmetry": "A″ (∥ b)", "relative_intensity": 2, "raman_active": true, "kinetic_energy": "Ca 55%, O 44%"}, {"frequency_cm-1": 152, "symmetry": "A′ (⊥ b)", "relative_intensity": 1, "raman_active": true, "kinetic_energy": "Ca 51%, Ho 30%, O 17%"}, {"frequency_cm-1": 162, "symmetry": "A″ (∥ b)", "relative_intensity": 2, "raman_active": true, "kinetic_energy": "O 61%, Ho 25%"}, {"frequency_cm-1": 175, "symmetry": "A′ (⊥ b)", "relative_intensity": 5, "raman_active": true, "kinetic_energy": "O 60%, Ca 36%"}, {"frequency_cm-1": 198, "symmetry": "A″ (∥ b)", "relative_intensity": 3, "raman_active": true, "kinetic_energy": "Ca 66%, O 29%"}, {"frequency_cm-1": 213, "symmetry": "A″ (∥ b)", "relative_intensity": 5, "raman_active": true, "kinetic_energy": "O 57%, Ca 34%"}, {"frequency_cm-1": 241, "symmetry": "A″ (∥ b)", "relative_intensity": 6, "raman_active": true, "kinetic_energy": "O 65%, Ca 25%", "motion": "shifts BO₃ groups"}, {"frequency_cm-1": 244, "symmetry": "A′ (⊥ b)", "relative_intensity": 14, "raman_active": true, "kinetic_energy": "O 54%, Ca 37%"}, {"frequency_cm-1": 245, "symmetry": "A″ (∥ b)", "relative_intensity": 0, "raman_active": true, "kinetic_energy": "O 56%, Ca 33%"}, {"frequency_cm-1": 249, "symmetry": "A′ (⊥ b)", "relative_intensity": 6, "raman_active": true, "kinetic_energy": "O 66%, Ca 26%", "motion": "stretches Ho–O"}, {"frequency_cm-1": 254, "symmetry": "A′ (⊥ b)", "relative_intensity": 12, "raman_active": true, "kinetic_energy": "O 71%, Ca 17%"}, {"frequency_cm-1": 264, "symmetry": "A′ (⊥ b)", "relative_intensity": 1, "raman_active": true, "kinetic_energy": "O 57%, Ca 37%"}, {"frequency_cm-1": 272, "symmetry": "A″ (∥ b)", "relative_intensity": 0, "raman_active": true, "kinetic_energy": "O 80%, Ca 18%", "motion": "turns BO₃ groups"}, {"frequency_cm-1": 282, "symmetry": "A′ (⊥ b)", "relative_intensity": 5, "raman_active": true, "kinetic_energy": "Ca 59%, O 34%"}, {"frequency_cm-1": 294, "symmetry": "A′ (⊥ b)", "relative_intensity": 9, "raman_active": true, "kinetic_energy": "Ca 44%, O 41%"}, {"frequency_cm-1": 296, "symmetry": "A″ (∥ b)", "relative_intensity": 2, "raman_active": true, "kinetic_energy": "O 60%, Ca 34%"}, {"frequency_cm-1": 301, "symmetry": "A″ (∥ b)", "relative_intensity": 12, "raman_active": true, "kinetic_energy": "O 45%, Ca 44%"}, {"frequency_cm-1": 304, "symmetry": "A′ (⊥ b)", "relative_intensity": 1, "raman_active": true, "kinetic_energy": "O 59%, Ca 34%"}, {"frequency_cm-1": 306, "symmetry": "A″ (∥ b)", "relative_intensity": 5, "raman_active": true, "kinetic_energy": "O 63%, Ca 33%"}, {"frequency_cm-1": 312, "symmetry": "A′ (⊥ b)", "relative_intensity": 8, "raman_active": true, "kinetic_energy": "O 66%, Ca 32%"}, {"frequency_cm-1": 313, "symmetry": "A″ (∥ b)", "relative_intensity": 2, "raman_active": true, "kinetic_energy": "O 72%, Ca 24%", "motion": "turns BO₃ groups"}, {"frequency_cm-1": 324, "symmetry": "A′ (⊥ b)", "relative_intensity": 27, "raman_active": true, "kinetic_energy": "O 62%, Ca 31%"}, {"frequency_cm-1": 330, "symmetry": "A″ (∥ b)", "relative_intensity": 10, "raman_active": true, "kinetic_energy": "O 59%, Ca 36%"}, {"frequency_cm-1": 341, "symmetry": "A′ (⊥ b)", "relative_intensity": 3, "raman_active": true, "kinetic_energy": "O 68%, Ca 25%"}, {"frequency_cm-1": 378, "symmetry": "A″ (∥ b)", "relative_intensity": 1, "raman_active": true, "kinetic_energy": "O 86%"}, {"frequency_cm-1": 383, "symmetry": "A′ (⊥ b)", "relative_intensity": 12, "raman_active": true, "kinetic_energy": "O 97%", "motion": "stretches Ho–O"}, {"frequency_cm-1": 464, "symmetry": "A′ (⊥ b)", "relative_intensity": 7, "raman_active": true, "kinetic_energy": "O 95%", "motion": "stretches Ho–O"}, {"frequency_cm-1": 589, "symmetry": "A″ (∥ b)", "relative_intensity": 1, "raman_active": true, "kinetic_energy": "O 90%", "motion": "bends BO₃ groups"}, {"frequency_cm-1": 599, "symmetry": "A″ (∥ b)", "relative_intensity": 0, "raman_active": true, "kinetic_energy": "O 90%", "motion": "bends BO₃ groups"}, {"frequency_cm-1": 602, "symmetry": "A′ (⊥ b)", "relative_intensity": 0, "raman_active": true, "kinetic_energy": "O 90%", "motion": "bends BO₃ groups"}, {"frequency_cm-1": 612, "symmetry": "A′ (⊥ b)", "relative_intensity": 1, "raman_active": true, "kinetic_energy": "O 91%", "motion": "bends BO₃ groups"}, {"frequency_cm-1": 625, "symmetry": "A″ (∥ b)", "relative_intensity": 0, "raman_active": true, "kinetic_energy": "O 93%", "motion": "bends BO₃ groups"}, {"frequency_cm-1": 631, "symmetry": "A′ (⊥ b)", "relative_intensity": 1, "raman_active": true, "kinetic_energy": "O 89%", "motion": "bends BO₃ groups"}, {"frequency_cm-1": 738, "symmetry": "A′ (⊥ b)", "relative_intensity": 5, "raman_active": true, "kinetic_energy": "B 79%, O 21%", "motion": "bends BO₃ groups"}, {"frequency_cm-1": 744, "symmetry": "A″ (∥ b)", "relative_intensity": 1, "raman_active": true, "kinetic_energy": "B 80%, O 20%", "motion": "bends BO₃ groups"}, {"frequency_cm-1": 746, "symmetry": "A′ (⊥ b)", "relative_intensity": 10, "raman_active": true, "kinetic_energy": "B 78%, O 21%", "motion": "bends BO₃ groups"}, {"frequency_cm-1": 938, "symmetry": "A″ (∥ b)", "relative_intensity": 0, "raman_active": true, "kinetic_energy": "O 99%", "motion": "stretches B–O symmetrically"}, {"frequency_cm-1": 941, "symmetry": "A′ (⊥ b)", "relative_intensity": 0, "raman_active": true, "kinetic_energy": "O 99%", "motion": "stretches B–O symmetrically"}, {"frequency_cm-1": 952, "symmetry": "A′ (⊥ b)", "relative_intensity": 0, "raman_active": true, "kinetic_energy": "O 100%", "motion": "stretches B–O symmetrically"}, {"frequency_cm-1": 1232, "symmetry": "A′ (⊥ b)", "relative_intensity": 65, "raman_active": true, "kinetic_energy": "B 75%, O 25%", "motion": "stretches B–O antisymmetrically"}, {"frequency_cm-1": 1259, "symmetry": "A″ (∥ b)", "relative_intensity": 100, "raman_active": true, "kinetic_energy": "B 75%, O 25%", "motion": "stretches B–O antisymmetrically"}, {"frequency_cm-1": 1275, "symmetry": "A′ (⊥ b)", "relative_intensity": 63, "raman_active": true, "kinetic_energy": "B 73%, O 27%", "motion": "stretches B–O antisymmetrically"}, {"frequency_cm-1": 1294, "symmetry": "A″ (∥ b)", "relative_intensity": 0, "raman_active": true, "kinetic_energy": "B 75%, O 25%", "motion": "stretches B–O antisymmetrically"}, {"frequency_cm-1": 1318, "symmetry": "A′ (⊥ b)", "relative_intensity": 0, "raman_active": true, "kinetic_energy": "B 72%, O 28%", "motion": "stretches B–O antisymmetrically"}, {"frequency_cm-1": 1358, "symmetry": "A″ (∥ b)", "relative_intensity": 0, "raman_active": true, "kinetic_energy": "B 70%, O 30%", "motion": "stretches B–O antisymmetrically"}]}, "ground_state": {"method": "r²SCAN", "program": "our DFT code", "energy_above_hull_meV_per_atom": 5, "magnetic_order_without_4f_moments": "none"}, "notes_on_the_results": {"notes": ["The Born charges, as means over directions and each element's atoms, are 2.40 for Ca, 3.68 for Ho, 1.99 for B and −1.93 for O. A line's dipole needn't follow from the mean Born charges, since their principal values run from 0.44 to 2.99 for B and from −2.90 to −1.33 for O."]}, "run_times": {"this_property": ["Our DFT code, r²SCAN DFPT Γ-point phonons, permittivity and Born charges with their ground state (18 atoms, 48 k-points): 8.1 min on 16 vCPUs (AMD EPYC)."]}}